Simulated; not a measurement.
{"formula": "Ca2AlRhO5", "space_group": "Cmc2_1", "property": "elastic stiffness", "method": {"name": "r²SCAN, from the stresses under strains of about 1% with the atoms relaxed, at 0 K", "program": "dft", "known_error": "In our tests of r²SCAN on semiconductors and insulators without moments, the bulk modulus was typically 6% from the measured one (167 crystals), and the shear modulus 4%, mostly too high (57)."}, "notes": ["The constants are the independent ones, in Voigt's notation, with x along a and y in the plane of a and b.", "The first three moduli are a polycrystal's, as Hill's means of Reuss's and Voigt's bounds, and they give the sound speeds and the Debye temperature. The hydrostatic bulk modulus is a single crystal's, in the limit of zero pressure. The minimum conductivity is Cahill's estimate of what vibrations alone would carry in the same solid fully disordered, at high temperature, and isn't the crystal's.", "An elastically stable crystal can still have unstable vibrations.", "The remaining notes are on the crystal's structure and ground state.", "In our tests on compounds of Rh, Ir, Pd, Pt or Au with oxygen or a halogen, the gap in r²SCAN was typically 30 to 50% narrower than HSE06's, which may itself be too wide."], "structure": {"cell": {"a": 3.201, "b": 12.64, "c": 10.121}, "sites": [["Ca", "4a", 0, 0.0968, 0], ["Ca", "4a", 0, 0.1476, 0.3717], ["Al", "4a", 0, 0.47, 0.2252], ["Rh", "4a", 0, 0.2164, 0.6502], ["O", "4a", 0, 0.0559, 0.6457], ["O", "4a", 0, 0.2743, 0.0187], ["O", "4a", 0, 0.3163, 0.2735], ["O", "4a", 0, 0.3845, 0.6722], ["O", "4a", 0, 0.4938, 0.8929]], "relaxed_in": "r²SCAN", "starting_structure": "a calculated one from the Alexandria database"}, "values": {"bulk_modulus_GPa": 125, "shear_modulus_GPa": 67.3, "young_modulus_GPa": 171, "poisson_ratio": 0.27, "elastically_stable": true, "elastic_constants_GPa": {"C11": 291, "C12": 89.5, "C13": 57.4, "C22": 354, "C23": 98.1, "C33": 126, "C44": 62.7, "C55": 51.4, "C66": 70.2}, "density_g_per_cm3": 4.7, "hydrostatic_bulk_modulus_GPa": 110, "bulk_modulus_bounds_GPa": [110, 140], "shear_modulus_bounds_GPa": [62.7, 71.9], "universal_anisotropy_index": 1.0, "bulk_over_shear_modulus": 1.86, "young_moduli_along_x_y_z_GPa": [257, 270, 95.0], "linear_compressibilities_along_x_y_z_per_TPa": [1.98, 0.48, 6.65], "longitudinal_sound_speed_km_per_s": 6.75, "transverse_sound_speed_km_per_s": 3.78, "mean_sound_speed_km_per_s": 4.21, "debye_temperature_K": 557, "minimum_lattice_thermal_conductivity_W_per_m_K": 1.6}, "ground_state": {"method": "r²SCAN", "program": "dft", "energy_above_hull_meV_per_atom": 33, "magnetic_order": "none"}, "run_times": {"this_property": ["r²SCAN relaxation in a fixed cell for the elastic constants, 7 runs (18 atoms, 120 k-points): from 16 s to 25 s (both of those: 5 steps) on 16 vCPUs (AMD EPYC), summing to 2.4 min."]}}